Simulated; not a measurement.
{"step": "CH2CH* → CH2C* + H*", "face": "Mo(111)", "about": "Part of a network of reactions for the thermal atomic layer deposition of Mo on itself. The slab was cut from the crystal at rev-vdW-DF2's lattice (a = 3.149 Å), and is 9.7 Å thick, with its lowest 50% of atoms held. In rev-vdW-DF2 its surface energy is 8% above that of the lowest face that was tried, (110). In rev-vdW-DF2's tests of this slab with Cl, CO and an adatom, a finer k-mesh than the energies' moved an energy of adsorption by up to 0.03 eV (1.5%), a wider cell (where the site was the same) by 0.010 eV (0.6%), and more held layers by 0.06 eV (3.7%), where the percentages are of those energies' mean size.", "method": "Plane-wave PAW DFT in our DFT code. rev-vdW-DF2 made the structures and vibrations, from starts that learned potentials proposed, and r²SCAN+rVV10, optB88-vdW and RPBE are single points on those structures. optB88-vdW is close kin to rev-vdW-DF2, so their agreement shows little, and RPBE has no dispersion, so it binds large fragments too weakly. A star marks what is adsorbed. Each fragment is alone in its cell on a clean face, where a film that grows is crowded and rough. Energies are electronic, with no zero-point energy unless they say so. The slab is Mo84, with its lowest 42 atoms held, in a cell of 1.20 nm² by 25 Å, with a dipole correction. Its k-mesh is 2×2 shifted for structures and 3×3 shifted for energies, which are extrapolated from a Gaussian smearing of 0.2 eV. Each energy had a search for lower electronic states. rev-vdW-DF2's also tested for a magnet, and the other methods have spin only where it found one. Wavenumbers are with the slab held still, so by the reduced mass the stretch of a bond to one of its atoms is too low, by up to about half where that atom is much the lighter. Reactants and products are each at their lowest found, and apart, from runs that aren't among those timed here. Atoms count as bonded within 1.22 times the sum of their covalent radii plus 0.1 Å, and hollows of different stacking aren't told apart.", "search": "The learned potential PET-MAD began 18 scans and 40 guesses with the bonds half made, and refined the lowest, which it also tried at 24 other places. Another learned potential climbed from 32 copies of the lowest tops. DFT tried 2 of the lowest paths, and a lower one may exist. Moves between sites and conformers are taken to be faster than the step. One calculator jumped between all these structures, which is the likely cause of any warning on its trajectory's energy.", "known_errors": ["Against 15 barriers of small molecules on Ru, Rh, Ir and NiAl, derived from measurements (three are those of functionals that match molecular beams, one of them RPBE), the mean absolute error was 0.41 eV (46% of the mean size) in rev-vdW-DF2, 0.50 (55%) in r²SCAN+rVV10, 0.35 (39%) in optB88-vdW and 0.16 (18%) in RPBE. On average rev-vdW-DF2 put the 7 from the gas 0.56 eV (77%) too low, the 5 splittings on the surface 0.29 eV (31%) too low and the 3 recombinations 0.28 eV (22%) too high. In rev-vdW-DF2, 29 differences between them of over 0.2 eV (0.87 on average) were 58% off, and 86% had the right sign. So rev-vdW-DF2 missed our pass mark (0.2 eV and 25%, with differences under 50% off and 85% right in sign). RPBE met it. Trends between faces are barely tested. No measured case had a halogen, a precursor or a large ligand, or was on Mo or a silicide.", "A random 162 steps were searched again on PET-MAD alone, about three times as hard and from another seed. In rev-vdW-DF2 its top was over 0.1 eV lower (about 14% of a typical barrier) in 24, and that much higher in 11. Only 10 of the lower ones were converged saddles that lead to the products, and those were at most 0.5 eV lower.", "As a test of the program alone, VASP made r²SCAN+rVV10 single points on the same structures for 1099 steps of smaller fragments without spin. Its barriers differed from our DFT code's by a mean 0.004 eV (0.6% of their mean size), and by at most 0.03."], "outcome": "The top is a saddle that was converged on DFT's forces, with a negative curvature along its mode. DFT relaxations from its two sides gave the structures before and after it. Those could stop at 0.05 eV/Å, so either may be a shelf and no true minimum.", "top_above_the_reactants_eV": {"rev-vdW-DF2": 0.3, "r²SCAN+rVV10": 0.33, "optB88-vdW": 0.42, "RPBE": 0.41, "range": "0.12 eV, 33% of their mean size (0.12 eV without RPBE)"}, "reaction_energy_eV": {"rev-vdW-DF2": -0.47, "r²SCAN+rVV10": -0.49, "optB88-vdW": -0.42, "RPBE": -0.39, "range": "0.10 eV, 23% of their mean size (0.07 eV without RPBE)", "signs": "agree"}, "rates": {"about": "By transition-state theory, at kT/h over the highest in free energy of the top and the two sides, with no tunnelling, diffusion or count of equivalent paths. Where two fragments meet, a constant is per site, and is to be multiplied by both coverages. The adsorbate's atoms vibrate harmonically on a rigid slab, with imaginary modes and those under 50 cm⁻¹ raised to that, which understates the entropy of what is loosely bound.", "°C": [200, 300, 400], "forward": {"rev-vdW-DF2_zero_point_change_to_the_top_eV": -0.14, "rev-vdW-DF2_prefactor_over_the_top_at_300_°C_per_s": "8.7e+12", "log10_rate_constant_per_s": {"rev-vdW-DF2": [11.1, 11.5, 11.8], "r²SCAN+rVV10": [10.8, 11.3, 11.6], "optB88-vdW": [9.9, 10.5, 10.9], "RPBE": [10.0, 10.6, 11.0], "range": [1.2, 1.0, 0.9], "range_without_RPBE": [1.2, 1.0, 0.9]}}, "backward": {"rev-vdW-DF2_zero_point_change_to_the_top_eV": -0.03, "rev-vdW-DF2_prefactor_over_the_top_at_300_°C_per_s": "5.1e+12", "log10_rate_constant_per_s": {"rev-vdW-DF2": [4.7, 6.1, 7.1], "r²SCAN+rVV10": [4.2, 5.7, 6.8], "optB88-vdW": [4.0, 5.6, 6.6], "RPBE": [4.5, 5.9, 7.0], "range": [0.7, 0.5, 0.5], "range_without_RPBE": [0.7, 0.5, 0.5]}}}, "in_rev-vdW-DF2": {"apart": {"CH2CH*": "C to 2 Mo (×2); H to 1 Mo", "CH2C*": "C to 4 Mo; C to 1 Mo", "H*": "H to 2 Mo"}, "along_the_path": {"before": {"eV_against_the_top_on_the_structures_mesh": -0.03, "parting_C1–H2_Å": 1.22, "bonded": "C to 4 Mo; H to 1 Mo; C to 1 Mo"}, "top": {"eV_against_the_top_on_the_structures_mesh": 0.0, "parting_C1–H2_Å": 1.4, "bonded": "C to 4 Mo; H to 1 Mo; C to 1 Mo"}, "after": {"eV_against_the_top_on_the_structures_mesh": -0.84, "parting_C1–H2_Å": 3.22, "bonded": "C to 4 Mo; H to 2 Mo; C to 1 Mo"}}, "at_the_top": {"bonds_to_the_slab_Å": {"C1–Mo(s)": [2.12, 2.23, 2.27, 2.34], "H2–Mo(s)": [1.91], "C3–Mo(s)": [2.25]}, "own_bonds_Å": {"C1–H2": 1.4, "C1–C3": 1.44, "C3–H4": 1.1, "C3–H5": 1.1}, "bader_charge_e": -1.15, "bader_charges_e": {"C1": -0.81, "H2": -0.14, "C3": -0.24, "H4": 0.01, "H5": 0.03}, "work_function_eV": {"clean": 4.27, "with_it": 4.21}, "d_band_centre_of_the_bonded_atoms_when_clean_eV": -0.17, "largest_move_of_a_slab_atom_Å": 0.17, "wavenumbers_cm-1": "654i 190 293 323 414 483 557 645 789 982 1159 1339 1386 2958 3031", "structure_Å": "C1 0.00 0.00 0.62; H2 -1.01 0.95 0.42; C3 0.64 0.44 1.83; H4 0.37 1.40 2.28; H5 0.96 -0.33 2.55; Mo(s) -0.35 1.03 -1.37; Mo(s) 0.50 -1.57 -0.70; Mo(s) -2.06 -0.92 0.03; Mo(s) 2.09 0.60 0.11"}}, "run_times": ["a search for a fragment's poses with the learned potential PET-MAD (89 atoms): 166 s on 16 vCPUs (AMD EPYC).", "a search for a step's saddles with the learned potential PET-MAD (89 atoms): 351 s on 16 vCPUs (AMD EPYC).", "rev-vdW-DF2 search for a saddle and its ends in our DFT code, with the learned potential PET-MAD choosing the steps (89 atoms): 684 s on 16 vCPUs (AMD EPYC).", "rev-vdW-DF2 relaxation of a slab in our DFT code (84 atoms): 71 s on 16 vCPUs (Intel Xeon).", "rev-vdW-DF2 single point on a slab in our DFT code, with a search for lower electronic states, 3 runs (84 to 89 atoms): 55 to 1,209 s each on 16 vCPUs (AMD EPYC, Intel Xeon).", "r²SCAN+rVV10 single point on a slab in our DFT code, with a search for lower electronic states, 2 runs (84 to 89 atoms): 183 to 1,134 s each on 16 vCPUs (AMD EPYC, Intel Xeon).", "optB88-vdW single point on a slab in our DFT code, with a search for lower electronic states, 2 runs (84 to 89 atoms): 81 to 230 s each on 16 vCPUs (Intel Xeon).", "RPBE single point on a slab in our DFT code, with a search for lower electronic states, 2 runs (84 to 89 atoms): 62 to 168 s each on 16 vCPUs (AMD EPYC, Intel Xeon).", "searches for saddles and their ends with a learned potential, and not DFT (89 atoms): 22 s on one shared H100.", "rev-vdW-DF2 force constants of an adsorbate by finite differences in our DFT code (89 atoms): 575 s on 16 vCPUs (AMD EPYC)."]}